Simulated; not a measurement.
{"material": "amorphous SiO₂/largely crystalline HfO₂ with an oxide layer of 50% Dy and 50% Sn", "family": "dipole layers between amorphous silica and largely crystalline hafnia", "design": {"dopant": "Sn", "codopant": "Dy", "share": 50}, "added_cations_1e14_per_cm2": {"Dy": 3.63, "Sn": 3.63}, "method": "Learned potentials made this structure. NEP89 quenched the two films, and PET-MAD relaxed them, and then, with every mass set to 25 u, melted the middle of the stack at 5000 K, held it at 3200 K for 4.5 ps, cooled it to 1400 K in 9 ps and then to 100 K, and relaxed it. r²SCAN in our DFT code at 500 eV (PAW, Γ point, dipole correction) then relaxed it for up to 12 steps, towards 0.12 eV/Å. Atoms tagged 0 stayed where the potentials put them, and those tagged 2 moved as one body. The undoped stacks' and crystalline oxides' values were calculated beforehand in our DFT code, with the same PAW files. A threshold shift is the vacuum step of a blank, which is the same stack with a layer of HfO₂, less this stack's. The learned potential is poor for open 4f shells, so it melted Y in place of Dy, and only the DFT relaxation tells the two apart. There Dy is trivalent, with its 4f electrons held in the core, so their levels are left out of the gap.", "check_against_measurements": "This method missed its check: for six elements, differences between mean shifts were 0.32 V off, where 0.25 was allowed and predicting no change gives 0.44. That supports a large change's direction, and not its size. The other quantities are unchecked. Measured with Dy alone, in other stacks: about −0.25 V from a 1 nm cap, of which an unknown share reached the interface (Van Elshocht et al., Journal of Vacuum Science and Technology B 27, 209, 2009). No measured shift was compared for Sn.", "limits": "There is no silicon channel, gate metal or fixed charge, and the layer was put at the interface by hand. The potentials have no explicit long-range electrostatics. PET-MAD's energies favour large dipoles more than r²SCAN's do, so it probably exaggerates differences between layers. The slab's free faces can set its gap. The melt's height is fixed by an assumed volume for each oxide, which the added thickness mostly repeats.", "note": "This is one small glass. Its step scatters from glass to glass by 0.6 to 1.2 V, depending on the layer, so only the mean of many is a prediction. A state's shares are as our DFT code divides it among the atoms, and another division would give other shares.", "caution": "Some of these results are doubtful; see the notes after them.", "zero_of_the_shifts": "The blank only adds HfO₂ to HfO₂, which should shift nothing, yet its vacuum step lies 0.26 ± 0.05 V from that of the stack with no layer, for an unknown cause. So the zero of these shifts is unsure by about that much, and those from the blank were mostly more negative than the measured ones. This layer's mean shift is negative from the blank and positive from the stack with no layer, so the calculation doesn't show which way it moves a threshold.", "threshold_shift_of_all_cells_V": {"mean": -0.231, "standard_error": 0.069, "cells": 121, "mean_from_the_stack_with_no_layer": 0.03}, "r2SCAN": {"vacuum_step_hafnia_less_silica_eV": -1.492, "slab_gap_eV": 2.815, "highest_filled_state_shares": {"O": 0.95, "Si": 0.04, "Hf": 0.0, "Sn": 0.0, "Dy": 0.01}, "lowest_empty_state_shares": {"O": 0.55, "Si": 0.02, "Hf": 0.14, "Sn": 0.27, "Dy": 0.02}, "threshold_shift_V": 0.608, "largest_force_left_eV_per_angstrom": 0.085, "dopants": {"Dy": {"effective_coordination_number": 4.83, "oxygen_bond_angstrom": 2.246, "share_of_its_oxygens_on_Si": 0.5, "share_of_its_oxygens_on_Hf": 0.6}, "Sn": {"effective_coordination_number": 4.85, "oxygen_bond_angstrom": 2.029, "share_of_its_oxygens_on_Si": 0.42, "share_of_its_oxygens_on_Hf": 0.63}}, "Si_O_Si_bridges": 40, "oxygens_on_one_Si": 16, "O_O_bonds": 0}, "structure_from_the_learned_potentials": {"cell_angstrom": [10.5, 10.5, 29.0], "elements": "O Si O O O O Si O O O Si O O Si O O Si Si Si O O Si O O O Si Si O Si O O O Si O O Si Si O O Si O Si O Si O O O O Si Si O O Si O O Si O O Si O O O O O O O Si O O O Si O O O Hf O O O O O Hf O O Hf O O Hf O O O Hf O O O Hf O O O Hf O Hf O O O O O O O O O O O Hf O O Hf Hf Hf O O Hf O O Hf Hf Hf Hf Hf Hf Hf O O O Hf Hf Hf O O O O O O Hf O Sn O O O O O O Sn O Sn O Dy Dy Dy O O O O Sn O O Dy", "tags": "0100100010110011011101001011001101001001100010000001001000010111011011111122122211121122122121122121112221121222221121222221212221111111211112121111111111111111111111", "positions_angstrom": [[7.891, 5.193, 6.268], [9.166, 2.069, 10.602], [6.822, 0.282, 7.997], [1.609, 0.13, 7.948], [2.237, 1.216, 10.026], [0.536, 1.276, 5.826], [8.693, 3.921, 6.932], [8.406, 7.182, 7.969], [6.136, 9.569, 12.564], [0.491, 7.145, 7.861], [8.765, 4.814, 9.983], [7.832, 1.823, 9.757], [2.058, 3.404, 5.318], [9.74, 7.282, 8.907], [9.696, 6.123, 10.027], [6.898, 8.924, 10.013], [4.563, 2.6, 8.206], [1.93, 6.901, 11.585], [2.718, 2.872, 15.404], [1.104, 10.283, 14.249], [5.439, 8.671, 7.701], [10.104, 8.837, 11.315], [3.94, 5.146, 5.179], [1.858, 6.798, 5.588], [3.205, 4.697, 9.718], [4.308, 0.776, 5.877], [5.938, 5.891, 10.913], [0.501, 7.598, 11.834], [6.03, 9.64, 8.851], [7.02, 7.79, 5.795], [8.625, 8.736, 12.018], [4.741, 10.294, 9.738], [7.302, 1.797, 8.263], [9.871, 8.677, 9.7], [4.41, 7.724, 5.433], [0.564, 7.515, 6.265], [7.65, 0.734, 15.565], [9.622, 7.086, 5.637], [4.414, 2.258, 5.129], [3.814, 0.953, 10.402], [8.845, 1.303, 11.968], [1.221, 1.483, 8.75], [6.127, 2.892, 8.304], [3.434, 6.524, 5.915], [5.282, 4.86, 11.985], [3.928, 3.719, 7.252], [5.436, 10.142, 5.52], [4.317, 1.161, 7.469], [8.194, 6.815, 6.388], [3.628, 3.622, 5.663], [8.135, 2.38, 6.979], [7.24, 5.143, 10.322], [0.884, 2.815, 6.247], [3.536, 6.479, 7.525], [10.31, 1.644, 9.503], [1.424, 10.497, 6.326], [8.848, 4.271, 8.492], [2.868, 0.084, 5.59], [5.616, 8.594, 6.084], [9.358, 3.662, 10.932], [0.703, 9.109, 6.007], [6.495, 1.537, 14.736], [3.933, 1.219, 11.999], [3.062, 7.613, 12.527], [10.112, 3.799, 6.158], [4.293, 2.418, 9.805], [3.502, 6.165, 9.17], [1.507, 2.741, 7.763], [5.022, 6.53, 9.756], [8.811, 6.755, 17.922], [7.047, 8.67, 11.63], [2.437, 7.096, 10.034], [1.971, 9.865, 17.364], [3.323, 8.219, 19.134], [10.2, 0.615, 22.342], [8.452, 9.998, 22.055], [4.868, 0.088, 17.905], [6.7, 9.676, 23.867], [8.451, 7.275, 21.863], [8.448, 2.025, 21.855], [8.66, 7.503, 19.754], [7.14, 6.816, 15.686], [8.183, 9.27, 18.736], [4.949, 8.529, 23.444], [10.217, 6.261, 20.244], [1.542, 5.822, 18.166], [1.449, 8.531, 23.448], [1.449, 4.752, 22.057], [3.855, 9.18, 15.098], [4.949, 9.999, 22.052], [8.449, 3.276, 23.441], [4.727, 2.783, 18.34], [8.45, 4.75, 22.055], [3.044, 0.549, 20.125], [7.853, 8.301, 16.886], [3.201, 1.984, 23.811], [3.204, 7.235, 23.82], [9.12, 5.321, 13.675], [6.7, 5.864, 22.346], [6.176, 4.288, 15.875], [8.494, 1.02, 19.082], [10.494, 4.347, 16.007], [4.947, 4.751, 22.056], [6.696, 7.236, 23.815], [6.699, 1.984, 23.809], [4.857, 5.421, 18.327], [0.294, 2.793, 13.218], [4.946, 7.276, 21.86], [3.488, 7.086, 16.519], [4.947, 2.025, 21.855], [10.196, 1.982, 23.814], [1.449, 10.0, 22.054], [3.199, 0.615, 22.34], [1.446, 7.278, 21.865], [7.359, 1.418, 17.078], [1.547, 7.054, 19.777], [8.451, 8.528, 23.446], [0.142, 2.915, 17.418], [3.198, 9.677, 23.868], [1.446, 2.027, 21.858], [4.948, 3.276, 23.441], [10.201, 9.675, 23.871], [10.197, 7.233, 23.823], [3.845, 9.023, 17.195], [10.199, 5.866, 22.349], [1.246, 10.488, 19.27], [1.448, 3.278, 23.443], [6.701, 0.613, 22.34], [3.198, 5.866, 22.348], [4.944, 6.972, 19.586], [10.118, 0.633, 20.219], [3.227, 5.81, 20.211], [6.724, 0.852, 20.1], [5.36, 6.116, 16.441], [0.47, 4.659, 13.75], [3.022, 4.393, 18.423], [6.699, 4.424, 23.869], [6.847, 6.614, 20.126], [9.829, 8.612, 16.276], [5.714, 7.846, 17.746], [1.364, 6.423, 14.729], [10.199, 4.423, 23.871], [4.847, 1.191, 19.51], [3.197, 4.424, 23.871], [10.372, 0.903, 13.151], [10.324, 0.768, 17.736], [1.641, 2.992, 18.698], [4.84, 6.202, 14.482], [7.183, 9.705, 15.638], [9.211, 0.877, 15.086], [0.378, 10.186, 11.655], [5.627, 2.508, 16.472], [1.426, 2.017, 15.986], [0.428, 10.317, 16.055], [1.707, 5.333, 12.096], [3.374, 3.78, 11.677], [4.839, 0.199, 13.756], [0.144, 6.442, 16.56], [9.046, 2.835, 18.598], [6.61, 7.06, 11.907], [0.468, 8.684, 19.422], [3.146, 4.047, 16.493], [3.168, 7.287, 14.466], [2.601, 3.608, 13.983], [4.019, 1.832, 15.425], [7.004, 5.579, 13.814]]}, "structure_after_r2SCAN": {"cell_angstrom": [10.5, 10.5, 29.0], "elements": "O Si O O O O Si O O O Si O O Si O O Si Si Si O O Si O O O Si Si O Si O O O Si O O Si Si O O Si O Si O Si O O O O Si Si O O Si O O Si O O Si O O O O O O O Si O O O Si O O O Hf O O O O O Hf O O Hf O O Hf O O O Hf O O O Hf O O O Hf O Hf O O O O O O O O O O O Hf O O Hf Hf Hf O O Hf O O Hf Hf Hf Hf Hf Hf Hf O O O Hf Hf Hf O O O O O O Hf O Sn O O O O O O Sn O Sn O Dy Dy Dy O O O O Sn O O Dy", "tags": "0100100010110011011101001011001101001001100010000001001000010111011011111122122211121122122121122121112221121222221121222221212221111111211112121111111111111111111111", "positions_angstrom": [[7.891, 5.193, 6.268], [9.183, 2.102, 10.593], [6.822, 0.282, 7.997], [1.609, 0.13, 7.948], [2.25, 1.221, 10.02], [0.536, 1.276, 5.826], [8.693, 3.921, 6.932], [8.406, 7.182, 7.969], [6.321, 9.646, 12.466], [0.491, 7.145, 7.861], [8.762, 4.84, 9.965], [7.838, 1.791, 9.775], [2.058, 3.404, 5.318], [9.74, 7.282, 8.907], [9.701, 6.142, 10.044], [6.977, 8.937, 9.954], [4.563, 2.6, 8.206], [2.102, 7.035, 11.514], [3.243, 3.073, 15.269], [1.657, 10.543, 13.997], [5.439, 8.671, 7.701], [10.214, 8.857, 11.264], [3.94, 5.146, 5.179], [1.858, 6.798, 5.588], [3.259, 4.73, 9.659], [4.308, 0.776, 5.877], [5.952, 5.933, 10.876], [0.648, 7.661, 11.813], [6.03, 9.64, 8.851], [7.02, 7.79, 5.795], [8.747, 8.724, 11.977], [4.752, 10.275, 9.743], [7.302, 1.797, 8.263], [9.916, 8.687, 9.668], [4.41, 7.724, 5.433], [0.564, 7.515, 6.265], [8.202, 0.935, 15.321], [9.622, 7.086, 5.637], [4.414, 2.258, 5.129], [3.824, 0.941, 10.386], [9.078, 1.391, 12.019], [1.221, 1.483, 8.75], [6.127, 2.892, 8.304], [3.434, 6.524, 5.915], [5.281, 4.891, 11.897], [3.928, 3.719, 7.252], [5.436, 10.142, 5.52], [4.317, 1.161, 7.469], [8.194, 6.815, 6.388], [3.628, 3.622, 5.663], [8.135, 2.38, 6.979], [7.242, 5.172, 10.279], [0.884, 2.815, 6.247], [3.536, 6.479, 7.525], [10.315, 1.686, 9.487], [1.424, 10.497, 6.326], [8.848, 4.271, 8.492], [2.868, 0.084, 5.59], [5.616, 8.594, 6.084], [9.31, 3.692, 10.934], [0.703, 9.109, 6.007], [7.001, 1.707, 14.526], [3.993, 1.233, 11.968], [3.293, 7.777, 12.353], [10.112, 3.799, 6.158], [4.305, 2.405, 9.795], [3.549, 6.203, 9.139], [1.507, 2.741, 7.763], [5.057, 6.601, 9.723], [9.375, 6.901, 17.64], [7.176, 8.683, 11.555], [2.499, 7.184, 9.944], [2.557, 10.093, 17.105], [3.942, 8.391, 18.885], [10.84, 0.774, 22.06], [9.092, 10.158, 21.773], [5.475, 0.272, 17.593], [7.34, 9.836, 23.585], [9.091, 7.434, 21.581], [9.087, 2.184, 21.573], [9.268, 7.651, 19.467], [7.646, 6.97, 15.403], [8.776, 9.404, 18.452], [5.589, 8.688, 23.162], [10.84, 6.445, 19.966], [2.128, 5.921, 17.982], [2.088, 8.69, 23.166], [2.088, 4.911, 21.775], [4.31, 9.328, 14.884], [5.589, 10.159, 21.77], [9.088, 3.435, 23.159], [5.347, 2.956, 18.116], [9.09, 4.909, 21.773], [3.689, 0.695, 19.856], [8.427, 8.442, 16.59], [3.84, 2.143, 23.529], [3.844, 7.394, 23.538], [9.531, 5.301, 13.54], [7.339, 6.023, 22.064], [6.676, 4.46, 15.594], [9.102, 1.168, 18.843], [11.029, 4.508, 15.846], [5.587, 4.91, 21.774], [7.336, 7.395, 23.533], [7.338, 2.143, 23.527], [5.443, 5.58, 18.073], [0.944, 2.924, 12.74], [5.585, 7.435, 21.578], [3.971, 7.262, 16.314], [5.587, 2.184, 21.573], [10.836, 2.142, 23.532], [2.088, 10.16, 21.772], [3.839, 0.774, 22.058], [2.086, 7.437, 21.583], [7.953, 1.629, 16.838], [2.174, 7.241, 19.52], [9.09, 8.687, 23.164], [0.727, 3.094, 17.271], [3.838, 9.836, 23.586], [2.086, 2.187, 21.576], [5.588, 3.435, 23.159], [10.841, 9.834, 23.589], [10.836, 7.392, 23.541], [4.404, 9.196, 16.96], [10.838, 6.025, 22.067], [1.876, 10.694, 19.002], [2.087, 3.437, 23.161], [7.341, 0.772, 22.058], [3.838, 6.025, 22.066], [5.571, 7.132, 19.313], [10.74, 0.77, 19.954], [3.854, 5.98, 19.954], [7.336, 0.968, 19.84], [5.868, 6.295, 16.193], [0.886, 4.74, 13.643], [3.622, 4.523, 18.272], [7.338, 4.583, 23.587], [7.468, 6.755, 19.848], [10.423, 8.783, 16.011], [6.282, 8.014, 17.475], [1.835, 6.541, 14.537], [10.838, 4.582, 23.589], [5.478, 1.325, 19.227], [3.837, 4.583, 23.589], [10.828, 1.08, 12.913], [10.886, 0.947, 17.49], [2.273, 3.071, 18.511], [5.299, 6.391, 14.27], [7.791, 9.896, 15.411], [9.767, 1.097, 14.855], [0.518, 10.201, 11.523], [6.204, 2.678, 16.242], [1.959, 2.199, 15.812], [0.991, 10.513, 15.8], [1.948, 5.47, 12.008], [3.412, 3.765, 11.579], [5.164, 0.42, 13.613], [0.76, 6.608, 16.401], [9.639, 2.999, 18.432], [6.721, 7.089, 11.83], [1.122, 8.861, 19.094], [3.697, 4.24, 16.339], [3.62, 7.435, 14.25], [3.021, 3.821, 13.886], [4.544, 2.049, 15.261], [7.437, 5.635, 13.622]]}, "notes_on_the_results": {"known_limit": "Where our DFT code holds a lanthanide's 4f shell in the core, it uses pslibrary's PAW files with an added f projector. That projector was set by agreement with VASP, so a repeat in VASP isn't wholly independent. "}, "run_times": ["melt and quench of 2 cells with the learned potential PET-MAD, 64 runs (166 atoms): 2,540 to 7,335 s each on 4 vCPUs (AMD EPYC, Intel Xeon).", "r²SCAN relaxation in our DFT code, 127 runs (166 atoms): 110 to 2,167 s each on 16 vCPUs (AMD EPYC, Intel Xeon).", "HSE06 single point in our DFT code, 3 runs (166 atoms): 571 to 743 s each on 16 vCPUs (AMD EPYC)."]}